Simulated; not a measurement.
{"formula": "Sc8Ru2Al", "space_group": "Imm2", "property": "plasma frequency and Fermi velocity", "method": {"name": "r²SCAN", "program": "The DFT code and BoltzTraP2 26.3.1", "known_error": "In our tests on 28 metals, its plasma frequencies missed the measured ones by 13% in the median and were mostly too high, most of all in the magnets Fe and FeSn, at 1.7 and 2.6 times the measured."}, "notes": ["BoltzTraP2 interpolated the bands from 1173 irreducible k-points. The sums over the Fermi surface are at 300 K, without spin–orbit coupling. The plasma frequency is Drude's, unscreened. All electrons are taken to have one mean free path λ, which isn't calculated. Correlations that make electrons heavier are left out."], "values": {"plasma_frequency_eV": 1.76, "rms_fermi_velocity_1e5_m_per_s": 1.93, "resistivity_times_mean_free_path_1e-16_ohm_m2": 32.6, "lowest_plasma_frequency_eV": 1.26, "highest_plasma_frequency_eV": 2.07, "resistivity_times_mean_free_path_along_best_axis_1e-16_ohm_m2": 25.9, "resistivity_times_mean_free_path_along_worst_axis_1e-16_ohm_m2": 56.6}, "structure": {"cell": {"a": 4.864, "b": 14.676, "c": 6.434}, "sites": [["Sc", "2a", 0, 0, 0], ["Sc", "2b", 0, 0.5, 0.2285], ["Sc", "4d", 0, 0.1691, 0.646], ["Sc", "4d", 0, 0.2083, 0.1111], ["Sc", "4d", 0, 0.3884, 0.7876], ["Ru", "4d", 0, 0.3301, 0.4108], ["Al", "2a", 0, 0, 0.4339]], "relaxed_in": "r²SCAN", "starting_structure": "a calculated one from the Alexandria database"}, "ground_state": {"method": "r²SCAN", "program": "dft", "energy_above_hull_meV_per_atom": 44, "magnetic_order": "none"}, "notes_on_the_results": {"notes": ["The plasma frequency is 2.07 eV along c, 1.86 along a and 1.26 along b, with a root mean square of 1.76. On their own k-mesh, these sums have 0.67 states per eV and atom at the Fermi level.", "The resistivity times λ is 25.9 × 10⁻¹⁶ Ω m² along c, 28.1 along a and 56.6 along b, with a harmonic mean of 32.6."]}, "run_times": {"this_property": ["r²SCAN single point with band energies, 7 runs (11 atoms, 200 k-points): from 11 s (bands at 65 k-points) to 52 s (bands at 1,173 k-points) on 16 vCPUs (AMD EPYC), summing to 3.6 min.", "BoltzTraP2, band interpolation and Boltzmann transport, 4 runs (11 atoms, 6 bands): from 3 s (65 irreducible k-points) to 10 s (1,173 irreducible k-points) on 4 vCPUs (AMD EPYC), summing to 19 s.", "Together these used 59 vCPU-minutes."]}}